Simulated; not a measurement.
{"formula": "ScFe4Ge2", "space_group": "P4_2/mnm", "property": "Bader charges", "method": {"name": "r²SCAN, with Bader's analysis of the density", "program": "our DFT code", "known_error": "In our tests on over 100 crystals, our DFT code's and VASP's mean charges of an element differed by 0.01 e in the median, and by about 0.3 e at most, in perchlorates, where our DFT code's match a calculation with all the electrons."}, "notes": ["A Bader charge is not an oxidation state: in a salt it's usually smaller, and in an alloy it also counts how the atoms share the space.", "Our own script averages the atoms' charges, and gives any maximum of the density on a bond between two like atoms of a non-metal or metalloid to those atoms.", "Electrons between the atoms, as in an electride, count as an atom's unless the density has a maximum there.", "The remaining notes are on the crystal's structure and ground state.", "r²SCAN puts the magnetic metals Cr, Fe and Co too low in energy beside many of their compounds, so one that has been made can seem unstable, most of all where that element is among its competing phases.", "r²SCAN can give a metal moments that are too large, or that the real one lacks, and can choose the wrong order."], "caution": "The crystal's structure or ground state is in some doubt; see the notes after the results.", "values": {"mean_charges_e": {"Sc": 1.58, "Fe": 0.06, "Ge": -0.91}, "mean_basin_volumes_Å3": {"Sc": 11.3, "Fe": 12.6, "Ge": 18.8}}, "structure": {"cell": {"a": 7.052, "c": 3.997}, "sites": [["Sc", "2a", 0, 0, 0], ["Fe", "8i", 0.1407, 0.6006, 0], ["Ge", "4f", 0.29, 0.29, 0]], "relaxed_in": "r²SCAN", "starting_structure": "a calculated one, made by putting other elements into a structure from the Materials Project or the Crystallography Open Database and relaxing it with the learned potential PET-OMat"}, "ground_state": {"method": "r²SCAN", "program": "our DFT code", "energy_above_hull_meV_per_atom": 74, "magnetic_order": "antiferromagnetic"}, "notes_on_the_results": {"notes": ["The remaining notes are on the crystal's structure and ground state.", "In its magnetic order, a distortion shifts atoms by up to 0.03 Å, which is averaged out in the structure that is given."]}, "run_times": {"this_property": ["Our DFT code, r²SCAN single point with Bader charges (28 atoms, 256 k-points, spin-polarised): 2.2 min on 16 vCPUs (AMD EPYC)."]}}